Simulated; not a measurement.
{"series": "The residual resistivity of Rh (fcc) with Ar on sites of Rh", "what_changes": "their number", "about": "These values are gathered from the members' own records, and the series may have further members that aren't given here. A pair of members is compared in the methods that have both. The methods disagree on it if two put it in opposite orders, each by more than any stated margin, and it's otherwise too close to tell if one is within that margin. Signs are counted likewise. A percentage is null where the mean size is within the margin. Agreement between methods doesn't show that they're right.", "quantities": [{"quantity": "the residual resistivity, in µΩ·cm", "methods_and_checks": ["The Kubo–Greenwood formula on plane-wave DFT in VASP, with our own extrapolation from an added scattering rate η to none, in three random supercells of about 200 sites, with their atoms at rest after relaxations by a learned potential and then PBEsol. The cells' scatter leaves a value unsure by several per cent or more, in all the methods alike, so close members' order is unsure. We didn't calculate whether a crystal would hold so much disorder. We compared about 680 of our results with about 3 defects for each 100 sites, in PBEsol, with the dilute limit by another method and program, which they needn't match exactly. In hosts with ample carriers, about 530 defects with no spin gave a median of 0.99 times that limit, with four fifths between 0.78 and 1.22 times, and all between 0.3 and 2.5. Another 70 weak scatterers, whose limit is under 5 µΩ·cm, gave 0.8 to 2.3 times, and 34 that were run with spin 0.2 to 1.9. In semimetals and other hosts with few carriers, 46 gave 0.1 to 3.3 times. That leaves out the cases that we call unresolved and ten whose guests lay in another place, and no larger amount was compared. The functionals share these errors, so their spread is no bound on them. This method narrowly passed its lab check on crystals. r²SCAN (or PBEsol, for three with moments) was off by a factor of 1.32 on average, where our limit for passing is 1.35, against the measured residual resistivities of 21 crystals with 2 to 26% of vacancies or solutes. It gave 0.6 to 1.3 times the measured value, but 3.5 times for one nitride whose perfect crystal is unstable. It put in the right order all ten pairs that differ only in amount, and whose measured values differ by over 20%. None had interstitials or exchanged atoms, and none was of NiAl, TiN, Ru, Mo, Rh or Ir."], "members": [{"member": "2.9 for each 100 of all its sites", "r²SCAN": 11.5, "PBEsol": 11.7, "LDA": 11.6}, {"member": "5.8 for each 100 of all its sites", "r²SCAN": 22.9, "PBEsol": 22.8, "LDA": 22.7}], "agreement": {"margin": 2.0, "all methods": {"on_each_member's_sign": {"agree": 2, "disagree": 0}, "on_each_pair's_order": {"agree": 1, "disagree": 0}}, "PBEsol against r²SCAN": {"on_each_member's_sign": {"agree": 2, "disagree": 0}, "on_each_pair's_order": {"agree": 1, "disagree": 0}, "mean_difference": 0.05, "mean_absolute_difference_as_percent_of_the_mean_size": 0.9, "mean_absolute_difference_in_changes_between_members_as_percent_of_their_mean_size": 2.6}, "LDA against r²SCAN": {"on_each_member's_sign": {"agree": 2, "disagree": 0}, "on_each_pair's_order": {"agree": 1, "disagree": 0}, "mean_difference": -0.05, "mean_absolute_difference_as_percent_of_the_mean_size": 0.9, "mean_absolute_difference_in_changes_between_members_as_percent_of_their_mean_size": 2.6}}}]}